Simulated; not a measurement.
{"formula": "RaRu2As2", "space_group": "I4/mmm", "property": "relaxed structure and formation energy", "method": {"name": "r²SCAN", "program": "dft", "known_error": "On compounds other than oxides and halides in our tests, it missed measured formation enthalpies by 0.06 eV per atom and volumes by 1.6% on average."}, "notes": ["A learned potential took the relaxation's first steps, and DFT finished it. No distortion of lower symmetry was looked for, except any that an order of spins or orbitals brings, so the crystal may be unstable against one.", "The values with spin–orbit coupling rest on a further run, with no atom moved. All the others leave it out.", "The hull is built from a list of measured and predicted phases of these elements, in the same method. Most of those were relaxed by a learned potential and then loosely by DFT, which in a few left the potential's cell as it was.", "In our tests the cohesive energies of 22 transition metals missed by 0.4 eV per atom on average, and a compound carries its elements' errors in proportion.", "The states at the Fermi level are averaged over about 0.1 eV.", "The formation energy is relative to bcc Ra, hcp Ru and black As (not its usual form).", "Our list of phases has no other structure of this formula, so none was compared.", "Nearly all the compounds of Ra from which the hull is built are copies of like elements' compounds, so a missing competing phase is likelier than usual.", "Radium has no stable isotope, so this crystal is radioactive."], "values": {"formation_energy_eV_per_atom": -0.751, "energy_above_hull_meV_per_atom": 0, "cohesive_energy_eV_per_atom": 4.71, "band_gap_eV": 0.0, "states_at_fermi_level_per_eV_per_atom": 0.34, "unenhanced_sommerfeld_coefficient_mJ_per_K2_per_mol_of_atoms": 0.81, "density_g_per_cm3": 8.6, "volume_Å3_per_atom": 22.31, "magnetic_order": "none", "formation_energy_with_spin_orbit_eV_per_atom": -0.75, "band_gap_with_spin_orbit_eV": 0.0, "states_at_fermi_level_with_spin_orbit_per_eV_per_atom": 0.35, "dimensions_of_bonding": 3, "is_polar": false, "nearest_neighbours_Å": {"Ru–As": 2.42, "Ra–As": 3.55}, "neighbours": {"Ra": "8 As at 3.55 Å [RaAs₈ cube]", "Ru": "4 As at 2.42 Å and 4 Ru at 2.95 Å [RuAs₄ tetrahedron, angles 105 to 119°]", "As": "4 Ru at 2.42 Å and 4 Ra at 3.55 Å"}, "shortest_distances_of_other_pairs_Å": {"Ra–Ru": 3.82}, "lowest_mixture_of_other_formulas": [{"formula": "Ra5As4", "space_group": "Cmce", "share_of_atoms": 0.36, "formation_energy_eV_per_atom": -1.188, "structure_is_by_analogy": true}, {"formula": "RuAs2", "space_group": "Pnnm", "share_of_atoms": 0.36, "formation_energy_eV_per_atom": -0.451, "structure_is_from": "the Materials Project"}, {"formula": "Ru", "share_of_atoms": 0.28}], "energy_above_that_mixture_meV_per_atom": -160}, "structure": {"cell": {"a": 4.176, "c": 12.795}, "sites": [["Ra", "2a", 0, 0, 0], ["Ru", "4d", 0, 0.5, 0.25], ["As", "4e", 0, 0, 0.3458]], "relaxed_in": "r²SCAN", "before_relaxation": {"source": "a guess, made by putting other elements into another crystal's structure, with its cell estimated from like compounds, by learned potentials and a fit to DFT's volumes", "space_group": "I4/mmm", "cell": {"a": 4.193, "c": 12.91}, "sites": [["Ra", "2a", 0, 0, 0], ["Ru", "4d", 0, 0.5, 0.25], ["As", "4e", 0, 0, 0.343]]}}, "notes_on_the_results": {"notes": ["Through its 8 As, Ra shares faces with 4 Ra, edges with 4 Ra and 8 Ru, and corners with 16 Ru. Through its 4 As, Ru shares edges with 4 Ra and 4 Ru, and corners with 8 Ra and 4 Ru (Ru–As–Ru 119°).", "The relaxed crystal is itself among the listed phases, one built by analogy with a form of BaRu₂As₂.", "No lower state came from starting with parallel spins."]}, "run_times": {"relaxation_and_ground_state": ["The learned potential PET-MAD, first guess at the structure, which DFT may not use (5 atoms): 14 s on 4 vCPUs (AMD EPYC).", "r²SCAN single point, 5 runs (5 atoms): from 12 s (288 k-points, light settings) to 44 s (288 k-points, spin-polarised, light settings) on 4 vCPUs (Intel Xeon), summing to 1.9 min.", "r²SCAN relaxation (5 atoms, 400 k-points, 5 steps): 42 s on 4 vCPUs (Intel Xeon).", "r²SCAN single point with band energies (5 atoms, 400 k-points, bands at 184 k-points): 28 s on 4 vCPUs (Intel Xeon).", "r²SCAN single point with density of states (5 atoms, 147 k-points, 1,176-point k-mesh for the density of states): 11 s on 4 vCPUs (Intel Xeon).", "r²SCAN+SOC single point with density of states (5 atoms, 147 k-points, 1,176-point k-mesh for the density of states): 41 s on 16 vCPUs (Intel Xeon).", "Together these used 25 vCPU-minutes."]}}